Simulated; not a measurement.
{"material": "amorphous SiO₂/largely crystalline HfO₂ with an oxide layer of 75% P and 25% Li", "family": "dipole layers between amorphous silica and largely crystalline hafnia", "design": {"dopant": "Li", "codopant": "P", "share": 75}, "added_cations_1e14_per_cm2": {"Li": 1.81, "P": 5.44}, "method": "Learned potentials made this structure. NEP89 quenched the two films, and PET-MAD relaxed them, and then, with every mass set to 25 u, melted the middle of the stack at 5000 K, held it at 3200 K for 4.5 ps, cooled it to 1400 K in 9 ps and then to 100 K, and relaxed it. r²SCAN at 500 eV (PAW, Γ point, dipole correction) then relaxed it for up to 12 steps, towards 0.12 eV/Å. Atoms tagged 0 stayed where the potentials put them, and those tagged 2 moved as one body. The undoped stacks' and crystalline oxides' values were calculated beforehand in the DFT code, with the same PAW files. A threshold shift is the vacuum step of a blank, which is the same stack with a layer of HfO₂, less this stack's. In trials with P alone, no chain of bonds joined the silica to the hafnia in 3 of 16 cells. The shift of such a cell is that of two separate faces with the oxide between them, and not of a bonded gate stack.", "check_against_measurements": "This method missed its check: for six elements, differences between mean shifts were 0.32 V off, where 0.25 was allowed and predicting no change gives 0.44. That supports a large change's direction, and not its size. The other quantities are unchecked. No measured shift was compared for Li. No measured shift was compared for P.", "limits": "There is no silicon channel, gate metal or fixed charge, and the layer was put at the interface by hand. The potentials have no explicit long-range electrostatics. PET-MAD's energies favour large dipoles more than r²SCAN's do, so it probably exaggerates differences between layers. The slab's free faces can set its gap. The melt's height is fixed by an assumed volume for each oxide, which the added thickness mostly repeats.", "note": "This is one small glass. Its step scatters from glass to glass by 0.6 to 1.2 V, depending on the layer, so only the mean of many is a prediction. A state's shares are as the DFT code divides it among the atoms, and another division would give other shares.", "zero_of_the_shifts": "The blank only adds HfO₂ to HfO₂, which should shift nothing, yet its vacuum step lies 0.26 ± 0.05 V from that of the stack with no layer, for an unknown cause. So the zero of these shifts is unsure by about that much, and those from the blank were mostly more negative than the measured ones.", "threshold_shift_of_all_cells_V": {"mean": -0.681, "standard_error": 0.123, "cells": 127, "mean_from_the_stack_with_no_layer": -0.417}, "r2SCAN": {"vacuum_step_hafnia_less_silica_eV": 1.4, "slab_gap_eV": 2.098, "highest_filled_state_shares": {"O": 0.95, "Si": 0.0, "Hf": 0.04, "P": 0.0, "Li": 0.01}, "lowest_empty_state_shares": {"O": 0.67, "Si": 0.31, "Hf": 0.0, "P": 0.0, "Li": 0.01}, "threshold_shift_V": -3.403, "largest_force_left_eV_per_angstrom": 0.099, "dopants": {"Li": {"effective_coordination_number": 2.58, "oxygen_bond_angstrom": 1.918, "share_of_its_oxygens_on_Si": 0.4, "share_of_its_oxygens_on_Hf": 0.4}, "P": {"effective_coordination_number": 3.92, "oxygen_bond_angstrom": 1.534, "share_of_its_oxygens_on_Si": 0.26, "share_of_its_oxygens_on_Hf": 0.65}}, "Si_O_Si_bridges": 43, "oxygens_on_one_Si": 10, "O_O_bonds": 0}, "structure_from_the_learned_potentials": {"cell_angstrom": [10.5, 10.5, 30.0], "elements": "O O Si O Si Si Si O O O O Si O O O O O O O Si O Si O Si O Si Si O O Si O Si O O O O O Si O O Si O Si Si O O Si O O O O Si Si O O O Si O Si O O O O O O O O Si O Si Si O Hf O O Hf O Hf O O Hf O Hf O O O O O Hf Hf O O Hf O O O O Hf O O Hf O O O O O O O Hf Hf O O O O Hf O Hf O Hf Hf O O Hf Hf Hf O O Hf O O Hf O Hf O O O O Hf O Hf O O O O O O O P O O O O O P O O O P Li P O P O O Li P O O", "tags": "011100011011011010010101011011011011110001000101111110110001100010011101221111111222212112211211212112111122122121222221122211212222211122112121111111111111111111111111", "positions_angstrom": [[1.367, 3.552, 9.102], [1.011, 4.568, 11.469], [6.778, 4.999, 9.607], [4.39, 6.47, 12.888], [2.68, 0.043, 7.307], [1.785, 3.06, 7.606], [7.221, 2.867, 5.991], [4.947, 9.785, 13.28], [8.883, 8.774, 10.914], [1.906, 1.447, 7.539], [6.338, 9.61, 11.271], [4.806, 9.834, 11.662], [5.672, 4.278, 8.694], [10.13, 8.424, 14.201], [6.873, 7.226, 12.854], [3.459, 10.0, 8.653], [1.868, 2.007, 11.428], [0.466, 3.497, 6.681], [2.461, 7.602, 8.633], [0.486, 1.403, 14.699], [6.526, 1.433, 5.59], [9.934, 6.895, 14.652], [8.234, 2.994, 7.343], [7.757, 9.904, 10.593], [9.153, 5.465, 6.613], [5.781, 6.077, 12.253], [8.469, 1.357, 12.789], [6.089, 9.77, 6.824], [8.392, 0.752, 11.257], [6.212, 10.219, 14.239], [8.081, 5.749, 8.932], [10.485, 8.615, 10.885], [3.523, 3.546, 10.844], [5.876, 3.805, 6.204], [1.266, 10.451, 14.559], [0.312, 7.044, 11.077], [6.01, 6.053, 10.629], [1.871, 3.5, 10.642], [10.291, 7.312, 7.926], [7.688, 7.738, 7.402], [4.943, 3.433, 7.515], [9.848, 1.082, 13.551], [8.811, 6.591, 7.734], [9.366, 3.856, 6.461], [3.839, 0.305, 6.16], [3.883, 8.743, 10.82], [5.399, 0.698, 6.556], [4.057, 2.514, 13.294], [8.929, 5.31, 11.722], [6.511, 4.713, 12.795], [2.165, 7.946, 13.901], [10.467, 5.703, 11.943], [7.806, 4.169, 11.98], [5.242, 8.067, 8.614], [7.338, 3.759, 10.495], [1.578, 2.567, 14.55], [3.756, 8.474, 9.185], [8.5, 3.417, 5.072], [6.584, 8.789, 7.991], [4.134, 0.784, 11.283], [0.063, 5.918, 13.542], [1.533, 9.385, 7.011], [3.312, 3.668, 7.304], [7.314, 9.8, 9.04], [7.151, 0.822, 13.559], [0.505, 9.265, 9.404], [5.182, 1.82, 7.746], [1.059, 9.082, 13.727], [8.441, 2.955, 12.765], [3.529, 2.204, 11.832], [1.046, 8.33, 8.19], [0.826, 9.427, 12.052], [8.396, 9.584, 23.394], [4.898, 0.52, 24.921], [5.244, 3.232, 16.548], [1.36, 10.291, 19.452], [5.124, 6.781, 21.226], [3.691, 6.952, 14.814], [8.102, 1.608, 20.717], [2.915, 0.966, 19.906], [9.984, 2.787, 20.673], [10.143, 5.452, 23.112], [1.391, 4.333, 23.398], [3.146, 0.196, 23.11], [3.144, 5.443, 23.103], [0.132, 6.537, 16.054], [10.146, 0.201, 23.102], [10.437, 0.939, 20.297], [3.443, 3.026, 15.12], [6.646, 6.919, 24.494], [1.394, 0.518, 24.922], [4.971, 4.081, 21.363], [4.87, 0.161, 19.689], [1.391, 2.96, 24.872], [3.027, 5.005, 20.054], [8.49, 6.785, 20.729], [4.89, 2.962, 24.876], [7.874, 5.564, 19.299], [3.143, 2.918, 22.916], [6.717, 9.694, 19.389], [6.548, 2.878, 20.796], [8.393, 5.772, 24.928], [3.062, 6.932, 16.925], [1.306, 3.44, 21.132], [1.152, 6.577, 21.222], [1.03, 6.852, 18.346], [10.144, 8.175, 22.915], [6.644, 8.173, 22.911], [6.561, 8.036, 20.744], [10.145, 6.922, 24.5], [4.895, 5.77, 24.917], [4.977, 9.407, 21.225], [10.146, 2.925, 22.914], [9.806, 2.903, 18.499], [3.146, 6.917, 24.491], [3.145, 8.169, 22.907], [10.146, 1.668, 24.496], [6.646, 0.2, 23.104], [6.646, 1.666, 24.5], [3.289, 3.061, 20.684], [8.926, 0.696, 17.788], [8.396, 0.518, 24.922], [1.395, 9.583, 23.393], [3.145, 1.666, 24.5], [10.246, 7.87, 20.918], [6.413, 4.032, 18.811], [8.394, 8.214, 24.868], [3.175, 6.674, 21.03], [4.894, 8.211, 24.865], [8.397, 2.96, 24.87], [4.894, 4.328, 23.397], [6.646, 5.448, 23.106], [8.395, 4.335, 23.4], [10.06, 9.057, 19.273], [8.319, 4.155, 20.957], [6.637, 6.938, 18.988], [1.397, 8.212, 24.866], [4.896, 9.582, 23.394], [5.02, 1.652, 21.006], [8.56, 10.419, 19.666], [1.397, 5.771, 24.924], [10.083, 1.913, 16.006], [6.64, 2.921, 22.919], [1.206, 4.592, 17.285], [8.421, 9.265, 21.347], [3.366, 4.994, 15.058], [3.993, 3.203, 18.641], [4.253, 10.323, 16.27], [3.441, 1.077, 15.945], [5.818, 6.955, 15.154], [1.824, 9.113, 17.683], [9.435, 5.635, 18.011], [3.898, 9.032, 15.575], [0.332, 5.772, 17.414], [3.115, 7.833, 19.313], [0.953, 1.117, 17.865], [4.388, 10.124, 17.762], [7.008, 7.432, 14.384], [2.926, 4.815, 18.194], [2.352, 7.742, 17.989], [5.703, 0.214, 15.675], [10.077, 1.681, 17.574], [8.303, 6.718, 14.863], [1.296, 9.336, 21.256], [1.828, 0.17, 10.859], [5.402, 3.04, 18.043], [7.234, 8.951, 14.536], [6.0, 1.726, 18.597]]}, "structure_after_r2SCAN": {"cell_angstrom": [10.5, 10.5, 30.0], "elements": "O O Si O Si Si Si O O O O Si O O O O O O O Si O Si O Si O Si Si O O Si O Si O O O O O Si O O Si O Si Si O O Si O O O O Si Si O O O Si O Si O O O O O O O O Si O Si Si O Hf O O Hf O Hf O O Hf O Hf O O O O O Hf Hf O O Hf O O O O Hf O O Hf O O O O O O O Hf Hf O O O O Hf O Hf O Hf Hf O O Hf Hf Hf O O Hf O O Hf O Hf O O O O Hf O Hf O O O O O O O P O O O O O P O O O P Li P O P O O Li P O O", "tags": "011100011011011010010101011011011011110001000101111110110001100010011101221111111222212112211211212112111122122121222221122211212222211122112121111111111111111111111111", "positions_angstrom": [[1.367, 3.552, 9.102], [1.012, 4.5, 11.454], [6.791, 4.975, 9.603], [4.253, 6.362, 12.726], [2.68, 0.043, 7.307], [1.785, 3.06, 7.606], [7.221, 2.867, 5.991], [4.932, 9.778, 13.225], [8.862, 8.723, 10.872], [1.906, 1.447, 7.539], [6.315, 9.422, 11.233], [4.812, 9.79, 11.624], [5.672, 4.278, 8.694], [9.942, 8.246, 14.052], [6.74, 7.152, 12.797], [3.459, 10.0, 8.653], [1.908, 1.937, 11.34], [0.466, 3.497, 6.681], [2.461, 7.602, 8.633], [0.36, 1.211, 14.627], [6.526, 1.433, 5.59], [9.78, 6.731, 14.568], [8.234, 2.994, 7.343], [7.716, 9.834, 10.599], [9.153, 5.465, 6.613], [5.683, 6.008, 12.174], [8.402, 1.264, 12.782], [6.089, 9.77, 6.824], [8.253, 0.716, 11.235], [6.17, 10.072, 14.27], [8.081, 5.749, 8.932], [10.455, 8.529, 10.857], [3.544, 3.508, 10.798], [5.876, 3.805, 6.204], [1.075, 10.228, 14.562], [0.238, 6.946, 11.012], [5.992, 6.028, 10.566], [1.895, 3.461, 10.633], [10.291, 7.312, 7.926], [7.688, 7.738, 7.402], [4.943, 3.433, 7.515], [9.876, 0.998, 13.316], [8.811, 6.591, 7.734], [9.366, 3.856, 6.461], [3.839, 0.305, 6.16], [3.839, 8.724, 10.808], [5.399, 0.698, 6.556], [4.036, 2.365, 13.219], [8.89, 5.182, 11.672], [6.413, 4.645, 12.711], [1.969, 7.711, 13.82], [10.422, 5.603, 11.901], [7.733, 4.08, 11.965], [5.242, 8.067, 8.614], [7.316, 3.697, 10.451], [1.462, 2.354, 14.483], [3.756, 8.474, 9.185], [8.5, 3.417, 5.072], [6.584, 8.789, 7.991], [4.249, 0.76, 11.151], [-0.018, 5.757, 13.497], [1.533, 9.385, 7.011], [3.312, 3.668, 7.304], [7.314, 9.8, 9.04], [7.194, 0.634, 13.644], [0.505, 9.265, 9.404], [5.182, 1.82, 7.746], [0.912, 8.89, 13.697], [8.269, 2.856, 12.799], [3.574, 2.125, 11.736], [1.046, 8.33, 8.19], [0.779, 9.316, 12.027], [8.034, 9.047, 23.137], [4.536, -0.017, 24.664], [5.075, 2.88, 16.328], [0.999, 9.841, 19.216], [4.785, 6.255, 20.942], [3.54, 6.726, 14.69], [7.736, 1.103, 20.437], [2.562, 0.52, 19.638], [9.62, 2.284, 20.48], [9.782, 4.915, 22.856], [1.03, 3.796, 23.141], [2.784, -0.341, 22.853], [2.783, 4.907, 22.846], [-0.065, 6.396, 15.977], [9.784, -0.336, 22.845], [10.062, 0.455, 20.018], [3.337, 2.807, 15.034], [6.284, 6.383, 24.238], [1.032, -0.019, 24.666], [4.612, 3.573, 21.095], [4.521, -0.335, 19.504], [1.03, 2.424, 24.615], [2.657, 4.526, 19.836], [8.149, 6.273, 20.52], [4.529, 2.425, 24.619], [7.618, 5.075, 19.066], [2.782, 2.381, 22.659], [6.343, 9.188, 19.114], [6.202, 2.394, 20.573], [8.031, 5.235, 24.672], [2.905, 6.639, 16.726], [0.954, 2.922, 20.884], [0.792, 6.109, 20.953], [0.91, 6.382, 18.197], [9.783, 7.638, 22.658], [6.283, 7.636, 22.655], [6.211, 7.512, 20.481], [9.784, 6.385, 24.244], [4.534, 5.234, 24.66], [4.626, 8.882, 20.986], [9.784, 2.388, 22.658], [9.496, 2.525, 18.303], [2.784, 6.38, 24.234], [2.784, 7.633, 22.65], [9.785, 1.132, 24.239], [6.285, -0.336, 22.848], [6.284, 1.13, 24.243], [2.931, 2.567, 20.435], [8.566, 0.352, 17.519], [8.035, -0.018, 24.665], [1.033, 9.047, 23.137], [2.784, 1.13, 24.243], [9.891, 7.398, 20.658], [6.127, 3.571, 18.608], [8.033, 7.677, 24.611], [2.824, 6.195, 20.821], [4.533, 7.675, 24.608], [8.036, 2.423, 24.613], [4.533, 3.792, 23.14], [6.284, 4.911, 22.849], [8.034, 3.799, 23.143], [9.704, 8.585, 18.973], [7.974, 3.65, 20.743], [6.372, 6.419, 18.712], [1.036, 7.675, 24.61], [4.535, 9.046, 23.137], [4.678, 1.146, 20.78], [8.183, 9.928, 19.377], [1.036, 5.234, 24.667], [9.794, 1.66, 15.809], [6.278, 2.385, 22.662], [0.922, 4.243, 16.925], [8.069, 8.774, 21.057], [3.27, 4.759, 14.886], [3.677, 2.808, 18.329], [4.068, 10.038, 16.099], [3.282, 0.788, 15.746], [5.678, 6.697, 15.056], [1.517, 8.684, 17.444], [9.223, 5.292, 17.82], [3.81, 8.78, 15.295], [0.107, 5.437, 17.218], [2.869, 7.493, 19.139], [0.598, 0.685, 17.606], [4.032, 9.697, 17.557], [6.865, 7.247, 14.341], [2.559, 4.375, 18.022], [2.142, 7.373, 17.806], [5.571, -0.018, 15.689], [9.741, 1.314, 17.368], [8.156, 6.49, 14.744], [0.936, 8.855, 20.978], [1.66, 0.129, 10.896], [5.118, 2.621, 17.831], [7.107, 8.748, 14.579], [5.635, 1.276, 18.357]]}, "run_times": ["melt and quench of 2 cells with the learned potential PET-MAD, 64 runs (168 atoms): 2,181 to 4,657 s each on 4 vCPUs (AMD EPYC, Intel Xeon).", "r²SCAN relaxation, 128 runs (168 atoms): 106 to 568 s each on 16 vCPUs (AMD EPYC, Intel Xeon).", "HSE06 single point, 4 runs (168 atoms): 390 to 736 s each on 16 vCPUs (AMD EPYC, Intel Xeon)."]}